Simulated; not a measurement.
{"formula": "K4HgBi2", "space_group": "R-3m", "property": "Bader charges", "method": {"name": "r²SCAN+rVV10, with Bader's analysis of the density", "program": "our DFT code", "known_error": "In our tests on over 100 crystals, our DFT code's and VASP's mean charges of an element differed by 0.01 e in the median, and by about 0.3 e at most, in perchlorates, where our DFT code's match a calculation with all the electrons."}, "notes": ["A Bader charge is not an oxidation state: in a salt it's usually smaller, and in an alloy it also counts how the atoms share the space.", "Our own script averages the atoms' charges, and gives any maximum of the density on a bond between two like atoms of a non-metal or metalloid to those atoms.", "The values leave out spin–orbit coupling.", "The remaining notes are on the crystal's structure and ground state.", "The ground state's two gaps alone don't show whether spin–orbit coupling has inverted the bands.", "Without spin–orbit coupling, the gap in r²SCAN+rVV10 of a compound of Pb, Bi or Po can be far wider than the real one, as it is in PbTe and Bi₂Te₃.", "With spin–orbit coupling a gap in r²SCAN+rVV10 is usually too narrow, unless the bands are inverted, so it needn't be nearer the real one than the gap without."], "structure": {"cell": {"a": 6.038, "c": 30.16}, "sites": [["K", "6c", 0, 0, 0.2081], ["K", "6c", 0, 0, 0.3833], ["Hg", "3a", 0, 0, 0], ["Bi", "6c", 0, 0, 0.0907]], "relaxed_in": "r²SCAN+rVV10", "starting_structure": "a calculated one from the Open Quantum Materials Database"}, "values": {"mean_charges_e": {"K": 0.75, "Hg": -0.53, "Bi": -1.24}, "mean_basin_volumes_Å3": {"K": 27.8, "Hg": 50.0, "Bi": 72.7}}, "ground_state": {"method": "r²SCAN+rVV10", "program": "our DFT code", "energy_above_hull_meV_per_atom": 14, "magnetic_order": "none"}, "notes_on_the_results": {"notes": ["The basins leave out 3% of the cell, where the density is under 0.001 electrons per bohr³.", "The remaining notes are on the crystal's structure and ground state.", "The crystal lies 14 meV per atom above another structure of this formula, one built by analogy with a form of K₄ZnBi₂, in space group C222_1."]}, "run_times": {"this_property": ["Our DFT code, r²SCAN+rVV10 single point with Bader charges (7 atoms, 108 k-points): 23 s on 4 vCPUs (Intel Xeon)."]}}